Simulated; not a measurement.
{"formula": "Ni7Ir", "space_group": "Fm-3m", "property": "optical response and colour of a metal", "method": {"name": "r²SCAN", "program": "dft", "known_error": "In our tests on 21 metals, its reflectance near 633 nm missed the measured one by 4 percentage points in the median, but by 19 to 28 in copper, TiN and AuAl₂, and in an earlier test by 38 in VN."}, "notes": ["The spectrum is that of independent particles, without local fields or spin–orbit coupling. The free electrons' damping isn't calculated, but taken as 0.1 eV. The transitions between bands are smeared by 0.1 eV, and their lifetimes, which would smooth peaks and dips, are left out.", "A reflectance is a flat surface's at normal incidence, and the colour is that of its mirror reflection in daylight. They and ε are means over polarisations. The film is free-standing and has that mean ε, and the sunlight is AM1.5G. The sphere is far smaller than the wavelength, and a value for a range is a mean over photon energy.", "These are the figures of the magnetic order that is given, and can change much with that order. The plasma energy and colour can be far off if the moments are false.", "The lowest plasmon is taken as the first energy at which ε₁ rises through zero with an ε₂ under 2, or under 5 if that zero is sharp.", "The remaining notes are on the crystal's structure and ground state.", "r²SCAN can give a metal moments that are too large, or that the real one lacks, and can choose the wrong order."], "structure": {"cell": {"a": 7.093}, "sites": [["Ni", "4a", 0, 0, 0], ["Ni", "24d", 0, 0.25, 0.25], ["Ir", "4b", 0.5, 0.5, 0.5]], "relaxed_in": "r²SCAN", "starting_structure": "a calculated one from the Alexandria database"}, "values": {"unscreened_plasma_energy_of_free_electrons_eV": 5.38, "lowest_plasmon_eV": null, "interband_onset_eV": null, "reflectance_percent": {"450 nm": 72, "550 nm": 70, "633 nm": 68, "650 nm": 68}, "permittivity_at_633_nm": {"ε1": -13, "ε2": 28}, "interband_ε2": {"0.5 eV": 115, "0.75 eV": 62, "1 eV": 44, "1.25 eV": 40, "1.5 eV": 34, "2 eV": 27, "3 eV": 11, "5 eV": 4.4}, "plasmonic_quality_−ε1/ε2_at_633_nm": 0.46, "colour_CIELAB": {"L*": 87, "a*": 0, "b*": -2, "C*": 2}, "sunlight_absorbed_by_an_opaque_piece_percent": 27, "daylight_through_a_10_nm_film_percent": 15, "absorption_of_a_small_sphere_in_water_um2_per_um3": {"400 to 700 nm": 11, "700 to 1350 nm": 3.2}, "mean_interband_ε2_from_800_to_2500_nm": 53}, "ground_state": {"method": "r²SCAN", "program": "dft", "energy_above_hull_meV_per_atom": 16, "magnetic_order": "ferromagnetic"}, "notes_on_the_results": {"notes": ["The mean ε₁ first rises through zero at 10.78 eV, but with an ε₂ of 2.1 that is too damped to count as a plasmon. With such a loss a zero counts only if its width is under a fifth of its energy, and this one's width is 4.81 eV. The mean ε has no plasmon up to 24 eV.", "Up to 8 eV, the mean ε₂ of the transitions between bands has a local peak of 5.9 at 6.6 eV. It is already over 1 at 0.3 eV, the lowest energy that is looked at, so no onset is given.", "The absorption of a small sphere of it in water has no strong, clear peak between 0.5 and 5 eV, but rises to 114 μm² per μm³ by 5 eV. The sphere's plasmon needs ε₁ near −3.5 and a small ε₂."]}, "run_times": {"this_property": ["r²SCAN single point with independent-particle optics (8 atoms, 1,024 k-points, 70 empty bands, spin-polarised): 11 min on 4 vCPUs (AMD EPYC)."]}}